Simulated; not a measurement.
{"formula": "CdGa2S4", "space_group": "I-4", "property": "the gap in a hybrid made for molecules, with unscreened exchange at long range", "method": {"name": "a long-range corrected hybrid, starting from the crystal as relaxed in r²SCAN", "program": "dft", "settings": {"hybrid": "CAM-B3LYP"}, "run_in": "CAM-B3LYP", "as_run": ["The DFT code calculated the crystal as relaxed in r²SCAN, with no atom moved, in CAM-B3LYP, which has 19% exact exchange at short range and 65% at long range, with parameters fitted to molecules."], "in_general": "CAM-B3LYP (Yanai et al., 2004) and LC-ωPBE (Vydrov and Scuseria, 2006) lack a crystal's screening. Spin–orbit coupling and zero-point motion are left out. Allowing for those, in our tests CAM-B3LYP's gaps were 1 to 3 eV too wide in semiconductors and main-group oxides, and LC-ωPBE's 4 to 5, reaching 5 and 7 with partly filled d shells. CAM-B3LYP was within about 1 eV in alkali halides and alkaline-earth fluorides. The DFT code gives the levels and the moments. Our own scripts find the band edges, taking levels between the k-mesh's points from a like hybrid of shorter range."}, "notes": ["The DFT code calculated the crystal as relaxed in r²SCAN, with no atom moved, in CAM-B3LYP, which has 19% exact exchange at short range and 65% at long range, with parameters fitted to molecules."], "structure": {"cell": {"a": 5.6, "c": 10.198}, "sites": [["Cd", "2a", 0, 0, 0], ["Ga", "2b", 0, 0, 0.5], ["Ga", "2c", 0, 0.5, 0.25], ["S", "8g", 0.2332, 0.2271, 0.6354]], "relaxed_in": "r²SCAN", "starting_structure": "a measured one from the Crystallography Open Database"}, "values": {"band_gap_by_CAM-B3LYP_in_eV": 5.97}, "notes_on_the_results": {"notes": ["Band gap (CAM-B3LYP): 5.97 eV, direct, at Γ. r²SCAN's own gap is 2.73 eV, and direct."]}, "run_times": {"this_calculation": ["CAM-B3LYP single point (7 atoms, 4×4×4 k-mesh): 41 s on 16 vCPUs (AMD EPYC).", "The DFT code, double-range-separated hybrid single point with band energies (7 atoms, 4×4×4 k-mesh, bands at 2 k-points): 41 s on 16 vCPUs (AMD EPYC).", "Together these used 22 vCPU-minutes."]}}